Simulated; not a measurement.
{"formula": "Sc2O3", "space_group": "Ia-3", "property": "point defect", "of": {"defect": "C on O's site"}, "method": {"name": "DD-RSH-CAM supercell at one k-point, with the atoms relaxed from where r²SCAN left them after a search in PBEsol, and corrected for its size, with r²SCAN's changes of energy in a larger supercell of 160 atoms", "program": "VASP 6.6.1, with our DFT code for the band gap and the permittivities, and pydefect 0.10.1 for the correction", "known_error": "Four deep acceptors' levels were 0.4 to 1.2 eV deeper than measured; those tests had no larger supercell and no relaxation in the hybrid."}, "notes": ["The remaining notes are on the crystal's structure and ground state.", "The gap in r²SCAN is typically 20 to 30% too narrow, by our tests."], "caution": "Some of these results are doubtful; see the notes after them.", "values": {"host_band_gap_eV": 7.29, "stable_charges": null, "transition_levels": [{"charges": "+4/+3", "above_valence_band_eV": 3.53, "below_conduction_band_eV": 3.76}, {"charges": "+3/+2", "above_valence_band_eV": 3.6, "below_conduction_band_eV": 3.68}, {"charges": "+2/+1", "above_valence_band_eV": 4.0, "below_conduction_band_eV": 3.29}, {"charges": "+1/-1", "above_valence_band_eV": null, "below_conduction_band_eV": null}, {"charges": "-1/-2", "above_valence_band_eV": 5.0, "below_conduction_band_eV": 2.29}], "capture_of_a_carrier": {"charge_before": 3, "captures": "electron", "zero_phonon_line_eV": 3.68, "relaxation_energy_eV": 2.08, "mean_phonon_energy_meV": null, "huang_rhys_factor": null, "classical_barrier_to_nonradiative_capture_eV": null, "emission_peak_if_radiative_eV": 1.6, "emission_width_at_300_K_eV": 0.84}}, "structure": {"cell": {"a": 9.836}, "sites": [["Sc", "8a", 0, 0, 0], ["Sc", "24d", 0.2859, 0, 0.25], ["O", "48e", 0.0955, 0.1415, 0.6312]], "relaxed_in": "r²SCAN", "starting_structure": "a measured one from the Crystallography Open Database"}, "ground_state": {"method": "r²SCAN", "program": "our DFT code", "energy_above_hull_meV_per_atom": 0, "magnetic_order": "none"}, "notes_on_the_results": {"notes": ["Charges from +4 to −2 were calculated, in a supercell of 80 atoms whose images lie 9.8 Å apart. There, at one mean-value k-point, away from Γ, VASP relaxed 55 defect structures with PBEsol, and then, with r²SCAN, the best at each charge that the defect held. A relaxation stops, often at its first step in the second functional, once it is predicted to gain under 4 meV more in the first or 8 meV in the second, and that gain is counted. One that runs out of steps may have up to 50 meV left. The size correction (after Kumagai and Oba) uses a static permittivity of 15.6.", "VASP then relaxed the perfect cell and seven of the defect's structures in DD-RSH-CAM, on the same lattice. The perfect cell's atoms moved by up to 0.02 Å, which gained 0.05 eV, and the defect's structures were given the same moves beforehand. The valence-band top is the perfect cell's highest level, moved by r²SCAN's step from its k-point to the true top. The gap of 7.29 eV is DD-RSH-CAM's by our DFT code on r²SCAN's structure, plus the 0.05 eV by which relaxing widened it at the cell's k-point. DD-RSH-CAM's share of exact exchange falls from 100% at short range to 24% at long range, which is the inverse of the crystal's electronic permittivity, and is half way between at 0.3 Å.", "The study in r²SCAN has these doubts. The closed shell at a charge of 0 came out unstable beside a stable open one, from whose structure it wasn't started. So a lower form or spin of it may have been missed, and its energy and levels aren't settled. That charge may be the lowest in mid-gap, so the energy there isn't settled. The hybrid started only from its structures, so a level beside a charge of 0 isn't settled here either.", "With r²SCAN, VASP also relaxed the states that are stable or nearly so in a larger supercell, of 160 atoms whose images lie 13.9 Å apart, and corrected them likewise. That changed their energies by +0.11 eV at +4, +0.07 eV at +3, +0.05 eV at +2, −0.03 eV at +1, −0.04 eV at 0, +0.01 eV at −1 and +0.05 eV at −2. DD-RSH-CAM wasn't run in that cell, and its energies at those charges are given the same changes.", "As the Fermi level rises through the gap, the defect's charge seems to go from +4 to +3, then +2, then +1, then −1, then −2. (+4/+3) lies 3.53 eV above the valence-band top and 3.76 eV below the conduction-band bottom. (+3/+2) lies 3.60 eV above the valence-band top and 3.68 eV below the conduction-band bottom. (+2/+1) lies 4.00 eV above the valence-band top and 3.29 eV below the conduction-band bottom. (+1/−1) isn't settled, and came out 4.16 eV above the valence-band top and 3.12 eV below the conduction-band bottom. It takes more than one electron at once (negative U), and there the charge 0 lies 0.37 eV higher. (−1/−2) lies 5.00 eV above the valence-band top and 2.29 eV below the conduction-band bottom.", "Counting from the valence-band top, the study from r²SCAN's energies, in HSE06's gap of 5.7 eV, has (+4/+3) at 2.45 eV; (+3/+2) at 2.52 eV; (+2/+1) at 2.87 eV; (+1/−1) at 3.10 eV; (−1/−2) at 3.81 eV. That puts (+4/+3) 3.25 eV, (+3/+2) 3.18 eV, (+2/+1) 2.82 eV, (+1/−1) 2.59 eV and (−1/−2) 1.89 eV below HSE06's conduction-band bottom. Not all of that study's levels are settled.", "At a charge of −2, it has 4 Sc at 2.05 to 2.13 Å, where O had 4 Sc at 2.08 to 2.15 Å. At a charge of −1, with one unpaired electron and 57% of the atoms' spin on one C, it has 4 Sc at 2.12 to 2.18 Å, where O had 4 Sc at 2.08 to 2.15 Å. At a charge of +1, with one unpaired electron and 54% of the atoms' spin on one C, it has 1 O at 1.43 Å and 2 Sc at 2.14 to 2.32 Å, where O had 4 Sc at 2.08 to 2.15 Å (of which 2 Sc are now 2.35 to 3.00 Å away), and lies 0.8 Å off the site. At a charge of +2, with two unpaired electrons and 56% of the atoms' spin on one C, it has 1 O at 1.34 Å and 1 Sc at 2.22 Å, where O had 4 Sc at 2.08 to 2.15 Å (of which 3 Sc are now 2.42 to 3.21 Å away), and lies 1.0 Å off the site. At a charge of +3, with one unpaired electron and 62% of the atoms' spin on one C, it has 2 O at 1.41 Å, where O had 4 Sc at 2.08 to 2.15 Å (of which 4 Sc are now 2.37 to 4.32 Å away), and lies 1.9 Å off the site.", "The defect's own relaxation in DD-RSH-CAM gained 0.09 eV at +4, 0.05 eV at +3, 0.04 eV at +2, 0.02 eV at +1, 0.02 eV at 0, 0.01 eV at −1 and 0.02 eV at −2.", "At a charge of +3 the defect can capture an electron from the conduction-band bottom, which frees 3.68 eV. The atoms then rearrange, by 9.1 amu^½ Å in mass-weighted distance, and give 2.08 eV to phonons, so the emission peaks at 1.60 eV. Of that relaxation, 0.30 eV is the correction for the cell's size, mostly for the ions' polarisation beyond it. The motion and its forces are only those within the cell. An atom moves by 1.5 Å or more, so that distance is too long if a like site lies nearer. By the forces that set off that motion, the phonons' mean energy is 39 meV, and so the Huang–Rhys factor is 54. That makes the band 0.67 eV wide at half its height in the cold, and 0.84 eV at 300 K. The two states' parabolas cross 0.31 eV up, which is the classical barrier to capture without light. Any error in DD-RSH-CAM's gap passes into these energies. One pair of parabolas doesn't describe so long a move, so the phonons' energy, the Huang–Rhys factor and the barrier can't be trusted. This hybrid's light wasn't checked against measurement.", "No charge more positive than +4 was calculated, though it may reach one, so a level may be missing. Each charge's spin was chosen in PBEsol, at a k-point that splits degenerate levels, so a higher one may be the true one. Only the nearest neighbours are listed, so longer bonds may be left out.", "The charge +3 is stable by only 0.04 eV, which is within this method's error, so it may not be stable at all. In our tests on nine oxides of Zn, Cd or main-group metals, DD-RSH-CAM's gap was always wider than the measured one, by 0.7 eV on average. So this gap may be too wide, and levels may lie nearer one edge or both than is given.", "The remaining notes are on the crystal's structure and ground state.", "Only estimates put some other structures of this formula higher, so one may still be lower. They rest partly on a stored DFT result in ABINIT's r²SCAN, shifted by a fit to the scale of our DFT code's r²SCAN, and partly on a structure that a learned potential relaxed, and DFT didn't."]}, "run_times": {"this_property": ["Our DFT code, r²SCAN DFPT permittivity and Born charges with their ground state (40 atoms, 3×3×3 k-mesh, further k-points of its own for the field's response): 35 s on 16 vCPUs (AMD EPYC).", "Our DFT code, RPA@r²SCAN dielectric matrix at one q-point with its ground state (40 atoms, 1 k-point, 1,985 empty bands, 150 eV screening cutoff): 77 s on 16 vCPUs (Intel Xeon).", "Our DFT code, DD-RSH-CAM single point (40 atoms, 3×3×3 k-mesh): 1.9 min on 16 vCPUs (AMD EPYC).", "Our DFT code, DD-RSH-CAM's screened stand-in single point with band energies (40 atoms, 3×3×3 k-mesh, bands at 3 k-points): 4.7 min on 16 vCPUs (Intel Xeon).", "Our DFT code, r²SCAN single point (40 atoms, 3×3×3 k-mesh): 9 s on 4 vCPUs (AMD EPYC).", "Our DFT code, HSE06 single point with band energies (40 atoms, 3×3×3 k-mesh, bands at 3 k-points): 2.1 min on 16 vCPUs (AMD EPYC).", "Our DFT code, r²SCAN single point with band energies (40 atoms, 4×4×4 k-mesh, bands at 4 k-points): 6 s on 16 vCPUs (AMD EPYC).", "Our DFT code, r²SCAN DFPT Γ-point phonons, permittivity and Born charges with their ground state (40 atoms, 3×3×3 k-mesh, further k-points of its own for the field's response): 77 s on 16 vCPUs (AMD EPYC).", "pydefect, finite-size charge corrections, 61 runs: 2 to 4 s each on 4 vCPUs, summing to 2.5 min.", "Its runs, timed or not, include those on the perfect crystal, and the semilocal search for the defect's structures."]}}